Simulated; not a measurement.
{"formula": "Ba3Si4", "space_group": "P4_2/mnm", "property": "thermal expansion", "method": {"name": "the quasi-harmonic approximation to first order (Grüneisen's relation), by finite displacements in r²SCAN", "program": "The DFT code for the forces and stresses, with our own scripts for the phonons and their sums", "known_error": "In our test of r²SCAN on 31 insulators without moments, mostly simple and all bonded in three dimensions, the mean coefficient near 300 K was typically 9% from the measured one, and nine in ten were within 20%, while the seven whose axes were compared, all uniaxial, were typically 1 × 10⁻⁶/K off along an axis and 4 at worst, which a crystal that expands more may exceed."}, "notes": ["The phonons are frozen waves at one special wavevector, in a supercell of 56 atoms, with the crystal pulled and pushed by up to 0.8%.", "The modes and the stiffness are kept as at 0 K, so above 300 K a real crystal's coefficient usually rises further than these do.", "The full quasi-harmonic approximation, which lets the crystal soften as it swells, is no surer than the first order. Here the full approximation takes each frequency as a straight line in the strain. In our test on seven cubic crystals, a fifth to a third of its rise over the first-order value came from that simplification.", "The middle third of the modes may mix unlike ones, so its mean frequency may be that of none of them.", "In our test, a finer set of wavevectors typically moved the Grüneisen parameter of a group of modes by under 0.1, but by up to 0.4, and its mean frequency by up to 6%.", "The listed modes are at the volume of 0 K, and their Grüneisen parameters are for pressure from all sides. A single mode's is less sure than a group's, above all at a low frequency.", "Left out are defects, melting and other changes of phase, and any anharmonicity beyond the modes' shift with strain.", "A mean coefficient is over the directions, and at one temperature unless a range is named. The bulk moduli are Reuss's bound. Those at 0 and 300 K are the static lattice's at those temperatures' volumes, so they have only the softening that comes from swelling. The modes are grouped by frequency, and their Grüneisen parameters are weighted by heat capacity. Those, the thermal pressures and any compliances are at the volume of 0 K with zero-point motion, and the mean coefficient is the thermal pressure over three times the modulus there."], "caution": "Some of these results are doubtful; see the notes after them.", "structure": {"cell": {"a": 8.585, "c": 11.909}, "sites": [["Ba", "4d", 0, 0.5, 0.25], ["Ba", "4e", 0, 0, 0.1689], ["Ba", "4f", 0.3368, 0.3368, 0], ["Si", "8i", 0.1027, 0.7003, 0], ["Si", "8j", 0.2006, 0.2006, 0.3546]], "relaxed_in": "r²SCAN", "starting_structure": "a calculated one from the Materials Project"}, "values": {"mean_linear_expansion_at_300_K_1e-6_per_K": 13.0, "expansion_by_axis_at_300_K_1e-6_per_K": {"a": 18.2, "b": 18.2, "c": 2.5}, "thermal_pressure_by_axis_at_300_K_MPa_per_K": {"a": 1.4, "b": 1.4, "c": 1.1}, "compliances_at_0_K_per_TPa": {"S11 + S12": 19.7, "S13": -9.36, "S33": 26.7}, "mean_linear_expansion_by_temperature_1e-6_per_K": {"100 K": 10.2, "200 K": 12.4, "300 K": 13.0, "400 K": 13.2, "500 K": 13.2, "700 K": 13.1, "1000 K": null, "1300 K": null}, "mean_linear_expansion_from_300_to_1000_K_1e-6_per_K": null, "fully_quasi_harmonic_expansion_at_300_K_1e-6_per_K": 13.8, "electrons_part_of_expansion_1e-6_per_K": -0.3, "mean_gruneisen_parameter_at_300_K": 1.1, "mean_frequency_by_third_of_the_modes_cm-1": {"lowest": 66, "middle": 133, "highest": 303}, "gruneisen_parameter_by_third_of_the_modes": {"lowest": 1.3, "middle": 1.4, "highest": 0.6}, "part_of_mean_expansion_by_third_of_the_modes_1e-6_per_K": {"lowest": 5.4, "middle": 5.7, "highest": 2.2}, "thermal_pressure_at_300_K_MPa_per_K": 1.4, "zero_point_swelling_percent_of_volume": 0.41, "volume_at_300_K_Å3_per_atom": 31.76, "density_at_300_K_g_per_cm3": 3.92, "static_bulk_modulus_GPa": 35, "bulk_modulus_at_0_K_GPa": 35, "bulk_modulus_at_300_K_GPa": 34, "heat_capacity_at_constant_pressure_at_300_K_J_per_K_mol_atoms": 23.6, "specific_heat_at_300_K_J_per_g_K": 0.315, "electrons_part_of_heat_capacity_J_per_K_mol_atoms": 0.1, "calculated_wavevectors": [{"at": "M", "modes_as_cm-1_and_gruneisen_parameter": [[46, 0.4], [46, 0.4], [47, 2.1], [47, 2.1], [51, 1.1], [51, 1.1], [54, 0.9], [54, 0.9], [59, 1.5], [59, 1.5], [60, 1.8], [60, 1.8], [64, 1.5], [64, 1.5], [67, 1.6], [67, 1.6], [73, 1.2], [73, 1.2], [74, 1.1], [74, 1.1], [75, 0.9], [75, 0.9], [81, 1.3], [81, 1.3], [82, 1.1], [82, 1.1], [86, 1.4], [86, 1.4], [87, 1.5], [87, 1.5], [89, 1.1], [89, 1.1], [94, 1.0], [94, 1.0], [97, 0.6], [97, 0.6], [133, 1.9], [133, 1.9], [134, 1.6], [134, 1.6], [141, 1.6], [141, 1.6], [142, 1.8], [142, 1.8], [151, 1.7], [151, 1.7], [154, 1.2], [154, 1.2], [158, 1.3], [158, 1.3], [158, 1.6], [158, 1.6], [162, 1.6], [162, 1.6], [163, 1.3], [163, 1.3], [172, 1.6], [172, 1.6], [172, 1.4], [172, 1.4], [179, 0.47], [179, 0.47], [179, 0.36], [179, 0.36], [295, -0.62], [295, -0.62], [310, -0.03], [310, -0.03], [313, 0.95], [313, 0.95], [315, 0.94], [315, 0.94], [320, 0.79], [320, 0.79], [326, 0.79], [326, 0.79], [389, 0.73], [389, 0.73], [391, 0.74], [391, 0.74], [437, 0.26], [437, 0.26], [445, 0.33], [445, 0.33]]}]}, "ground_state": {"method": "r²SCAN", "program": "dft", "energy_above_hull_meV_per_atom": 0, "magnetic_order": "none"}, "notes_on_the_results": {"notes": ["The wavevectors were chosen by the learned potentials PET-OMAD and PET-MAD, which give 18.8 and 14.7 × 10⁻⁶/K for the mean coefficient at 300 K, on structures that the potentials relaxed and DFT didn't. In our tests on smaller cells such a set typically missed a denser one's mean coefficient by 1%, and one time in ten by 4%, and an axis by three times as much.", "By 1000 K its length along an axis has changed by over 1.7%, beyond which this first-order theory isn't trusted. At face value, and if the crystal stays solid, its mean coefficients in 10⁻⁶/K are 12.8 at 1000 K, 12.5 at 1300 K and an average of 13.1 from 300 to 1000 K, none of which is counted as a result.", "Modes with a negative Grüneisen parameter cancel 1% of what the rest adds to the mean coefficient.", "In DFT the crystal has no imaginary mode at the wavevectors that were calculated for these numbers, near the volume that zero-point motion gives it. The electrons are smeared by 0.25 eV, which can hide an instability that comes from states near the Fermi level. The crystal is stable throughout the zone in the learned potentials PET-OMAD, PET-MAD and PET-OMat, on structures that the potentials relaxed and DFT didn't.", "A separate calculation of its harmonic spectrum, by frozen waves, found no imaginary mode at its own wavevectors.", "The remaining notes are on the crystal's structure and ground state.", "In r²SCAN, a gap as narrow as this crystal's is often half the real one, or less."]}, "run_times": {"this_property": ["The learned potential PET-OMAD, relaxation, and quasi-harmonic phonons in supercells (28-atom unit cell): 5.9 min on 4 vCPUs (AMD EPYC).", "The learned potential PET-MAD, relaxation, and quasi-harmonic phonons in supercells (28-atom unit cell): 6.5 min on 4 vCPUs (AMD EPYC).", "The learned potential PET-OMat, relaxation, and quasi-harmonic phonons in supercells (28-atom unit cell): 5.8 min on 4 vCPUs (AMD EPYC).", "r²SCAN single point, 50 runs: from 7 s (28 atoms, 54 k-points) to 1.8 min (56 atoms, 16 k-points) on 16 vCPUs, summing to 30 min.", "Together these used 9.2 vCPU-hours."]}}